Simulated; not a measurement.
{"material": "amorphous SiO₂/largely crystalline HfO₂ with an oxide layer of 50% Ca and 50% Pb", "family": "dipole layers between amorphous silica and largely crystalline hafnia", "design": {"dopant": "Ca", "codopant": "Pb", "share": 50}, "added_cations_1e14_per_cm2": {"Ca": 3.63, "Pb": 3.63}, "method": "Learned potentials made this structure. NEP89 quenched the two films, and PET-MAD relaxed them, and then, with every mass set to 25 u, melted the middle of the stack at 5000 K, held it at 3200 K for 4.5 ps, cooled it to 1400 K in 9 ps and then to 100 K, and relaxed it. r²SCAN at 500 eV (PAW, Γ point, dipole correction) then relaxed it for up to 12 steps, towards 0.12 eV/Å. Atoms tagged 0 stayed where the potentials put them, and those tagged 2 moved as one body. The undoped stacks' and crystalline oxides' values were calculated beforehand in the DFT code, with the same PAW files. A threshold shift is the vacuum step of a blank, which is the same stack with a layer of HfO₂, less this stack's.", "check_against_measurements": "This method missed its check: for six elements, differences between mean shifts were 0.32 V off, where 0.25 was allowed and predicting no change gives 0.44. That supports a large change's direction, and not its size. The other quantities are unchecked. No measured shift was compared for Ca. No measured shift was compared for Pb.", "limits": "There is no silicon channel, gate metal or fixed charge, and the layer was put at the interface by hand. The potentials have no explicit long-range electrostatics. PET-MAD's energies favour large dipoles more than r²SCAN's do, so it probably exaggerates differences between layers. The slab's free faces can set its gap. The melt's height is fixed by an assumed volume for each oxide, which the added thickness mostly repeats.", "note": "This is one small glass. Its step scatters from glass to glass by 0.6 to 1.2 V, depending on the layer, so only the mean of many is a prediction. A state's shares are as the DFT code divides it among the atoms, and another division would give other shares.", "zero_of_the_shifts": "The blank only adds HfO₂ to HfO₂, which should shift nothing, yet its vacuum step lies 0.26 ± 0.05 V from that of the stack with no layer, for an unknown cause. So the zero of these shifts is unsure by about that much, and those from the blank were mostly more negative than the measured ones.", "threshold_shift_of_all_cells_V": {"mean": -0.841, "standard_error": 0.073, "cells": 128, "mean_from_the_stack_with_no_layer": -0.576}, "r2SCAN": {"vacuum_step_hafnia_less_silica_eV": -0.604, "slab_gap_eV": 4.394, "highest_filled_state_shares": {"O": 0.85, "Si": 0.01, "Hf": 0.03, "Ca": 0.0, "Pb": 0.1}, "lowest_empty_state_shares": {"O": 0.43, "Si": 0.02, "Hf": 0.09, "Ca": 0.1, "Pb": 0.36}, "threshold_shift_V": -1.173, "largest_force_left_eV_per_angstrom": 0.098, "dopants": {"Ca": {"effective_coordination_number": 4.62, "oxygen_bond_angstrom": 2.351, "share_of_its_oxygens_on_Si": 0.56, "share_of_its_oxygens_on_Hf": 0.5}, "Pb": {"effective_coordination_number": 3.94, "oxygen_bond_angstrom": 2.389, "share_of_its_oxygens_on_Si": 0.65, "share_of_its_oxygens_on_Hf": 0.47}}, "Si_O_Si_bridges": 41, "oxygens_on_one_Si": 14, "O_O_bonds": 0}, "structure_from_the_learned_potentials": {"cell_angstrom": [10.5, 10.5, 29.0], "elements": "O O Si O Si Si Si O O O O Si O O O O O O O Si O Si O Si O Si Si O O Si O Si O O O O O Si O O Si O Si Si O O Si O O O O Si Si O O O Si O Si O O O O O O O O Si O Si Si O O O O O Hf O O Hf Hf Hf O O Hf O O O O O Hf O O Hf Hf Hf Hf O O O O O Hf O Hf O O O Hf O O O O O O O Hf Hf Hf Hf Hf O Hf Hf O O O O O O Hf O O Hf O O O Hf O O Hf O O O O Ca Ca O Pb Pb O O Pb O Pb O O Ca O Ca", "tags": "1010111001001001011010101001001001000011101110100000010011100111011000101121211111112112222112121211112112212112222211111121211111112111122111111111111111111111", "positions_angstrom": [[3.459, 1.428, 9.882], [4.858, 1.587, 7.48], [4.885, 6.762, 9.349], [4.294, 5.002, 6.559], [8.65, 5.467, 13.862], [2.218, 2.113, 14.204], [1.137, 5.012, 13.631], [9.667, 4.363, 5.963], [8.791, 8.791, 8.106], [4.926, 3.98, 12.463], [9.619, 6.216, 7.626], [8.195, 3.984, 6.584], [4.326, 5.575, 10.344], [8.882, 0.385, 5.012], [7.023, 5.058, 6.228], [8.701, 2.829, 10.58], [2.601, 3.229, 5.747], [10.109, 9.687, 18.642], [6.451, 4.037, 10.262], [2.325, 1.642, 5.848], [1.624, 6.553, 14.061], [7.65, 1.052, 5.857], [3.43, 1.479, 15.102], [9.894, 7.629, 8.363], [6.035, 8.859, 12.735], [5.708, 5.776, 6.815], [1.197, 8.036, 6.087], [7.919, 6.216, 15.141], [0.794, 8.129, 7.684], [0.125, 5.529, 6.532], [5.451, 7.99, 10.227], [8.999, 10.402, 8.112], [2.305, 1.253, 7.451], [6.223, 6.24, 11.95], [0.942, 1.291, 5.105], [7.701, 0.554, 7.409], [5.988, 5.991, 8.403], [3.509, 1.893, 8.358], [9.302, 0.814, 12.199], [7.918, 7.985, 11.073], [5.522, 4.884, 11.294], [0.524, 9.231, 5.234], [6.376, 7.849, 11.554], [0.759, 10.451, 15.64], [9.195, 6.428, 12.619], [8.339, 3.732, 8.18], [2.338, 8.061, 14.047], [3.242, 3.494, 8.367], [4.696, 9.592, 6.924], [5.389, 7.23, 6.154], [7.774, 2.646, 5.805], [4.857, 0.524, 6.222], [4.173, 8.086, 6.831], [8.572, 5.442, 10.24], [3.883, 7.493, 8.325], [3.593, 0.827, 5.239], [8.007, 4.01, 9.77], [1.352, 9.215, 14.716], [9.007, 6.775, 11.019], [1.544, 5.079, 7.192], [6.196, 0.616, 5.324], [0.661, 1.872, 10.586], [6.137, 1.328, 13.556], [10.125, 7.406, 9.985], [0.556, 6.672, 5.466], [9.203, 0.41, 9.611], [3.507, 7.903, 15.187], [10.387, 0.167, 5.592], [2.803, 8.039, 5.971], [2.924, 4.26, 6.962], [9.593, 1.503, 10.784], [10.269, 0.291, 7.202], [5.178, 2.677, 20.711], [8.618, 1.0, 21.171], [6.221, 4.458, 22.165], [2.471, 2.881, 17.44], [1.946, 6.204, 23.142], [5.186, 6.214, 20.724], [0.821, 1.423, 14.846], [1.786, 6.361, 19.263], [6.142, 3.205, 14.13], [3.538, 1.04, 17.155], [1.65, 0.182, 16.997], [8.587, 7.874, 21.222], [9.631, 0.956, 22.919], [7.796, 2.851, 19.543], [0.735, 0.972, 19.884], [6.219, 0.958, 22.172], [8.417, 2.706, 23.266], [3.276, 7.956, 23.103], [7.109, 6.21, 21.546], [4.524, 9.796, 17.147], [1.649, 8.179, 17.643], [1.946, 9.702, 23.145], [4.217, 7.961, 21.264], [7.11, 2.707, 21.547], [1.724, 2.709, 19.356], [8.415, 6.2, 23.262], [7.793, 6.212, 19.41], [10.27, 6.276, 18.495], [8.28, 7.916, 17.471], [0.756, 7.967, 20.103], [9.633, 4.456, 22.906], [1.934, 3.735, 14.399], [6.988, 2.854, 17.593], [3.272, 0.954, 23.092], [0.195, 2.698, 22.203], [8.481, 4.444, 17.369], [7.11, 9.708, 21.55], [8.668, 4.534, 21.165], [2.687, 6.225, 21.222], [8.415, 9.702, 23.272], [0.194, 6.203, 22.206], [0.193, 9.702, 22.215], [6.219, 7.958, 22.173], [0.906, 4.451, 23.979], [4.223, 4.455, 21.235], [4.173, 0.938, 21.224], [7.272, 6.14, 17.358], [9.39, 4.491, 19.239], [4.037, 4.264, 17.37], [7.93, 1.058, 17.64], [9.632, 7.956, 22.915], [9.261, 7.971, 19.323], [3.274, 4.458, 23.091], [5.611, 7.202, 16.866], [3.193, 0.883, 19.215], [2.661, 9.714, 21.235], [5.089, 2.285, 17.425], [5.931, 4.684, 17.977], [3.672, 7.923, 17.234], [5.17, 9.714, 20.694], [0.906, 0.956, 23.988], [9.218, 0.941, 19.211], [4.913, 4.319, 15.409], [3.386, 4.333, 19.368], [10.207, 2.713, 18.401], [1.945, 2.703, 23.14], [0.905, 7.95, 23.987], [7.758, 9.638, 19.617], [1.604, 9.665, 19.282], [0.858, 4.51, 19.835], [3.402, 7.974, 19.324], [2.683, 2.656, 21.253], [1.214, 4.78, 12.089], [4.366, 10.457, 13.304], [2.467, 3.358, 11.027], [2.937, 8.699, 12.733], [1.901, 0.038, 10.831], [7.94, 10.373, 13.598], [2.945, 5.962, 17.428], [2.565, 1.606, 12.703], [5.337, 6.49, 14.507], [10.115, 4.832, 14.392], [10.247, 7.695, 16.173], [9.745, 10.025, 15.861], [7.452, 2.798, 15.626], [9.773, 2.988, 15.978], [7.643, 4.312, 13.357], [6.79, 9.626, 17.587]]}, "structure_after_r2SCAN": {"cell_angstrom": [10.5, 10.5, 29.0], "elements": "O O Si O Si Si Si O O O O Si O O O O O O O Si O Si O Si O Si Si O O Si O Si O O O O O Si O O Si O Si Si O O Si O O O O Si Si O O O Si O Si O O O O O O O O Si O Si Si O O O O O Hf O O Hf Hf Hf O O Hf O O O O O Hf O O Hf Hf Hf Hf O O O O O Hf O Hf O O O Hf O O O O O O O Hf Hf Hf Hf Hf O Hf Hf O O O O O O Hf O O Hf O O O Hf O O Hf O O O O Ca Ca O Pb Pb O O Pb O Pb O O Ca O Ca", "tags": "1010111001001001011010101001001001000011101110100000010011100111011000101121211111112112222112121211112112212112222211111121211111112111122111111111111111111111", "positions_angstrom": [[3.503, 1.38, 9.858], [4.858, 1.587, 7.48], [4.912, 6.794, 9.346], [4.294, 5.002, 6.559], [8.97, 5.447, 13.753], [2.544, 2.094, 14.04], [1.434, 4.998, 13.464], [9.667, 4.363, 5.963], [8.791, 8.791, 8.106], [5.128, 4.008, 12.45], [9.619, 6.216, 7.626], [8.195, 3.984, 6.584], [4.381, 5.611, 10.36], [8.882, 0.385, 5.012], [7.023, 5.058, 6.228], [8.722, 2.784, 10.582], [2.601, 3.229, 5.747], [10.615, 9.612, 18.45], [6.514, 4.068, 10.206], [2.325, 1.642, 5.848], [1.983, 6.517, 13.848], [7.65, 1.052, 5.857], [3.809, 1.478, 14.865], [9.894, 7.629, 8.363], [6.315, 8.917, 12.634], [5.708, 5.776, 6.815], [1.197, 8.036, 6.087], [8.287, 6.15, 15.063], [0.794, 8.129, 7.684], [0.125, 5.529, 6.532], [5.536, 8.037, 10.166], [8.999, 10.402, 8.112], [2.305, 1.253, 7.451], [6.358, 6.28, 11.842], [0.942, 1.291, 5.105], [7.701, 0.554, 7.409], [5.988, 5.991, 8.403], [3.509, 1.893, 8.358], [9.512, 0.776, 12.17], [8.055, 7.95, 10.925], [5.619, 4.925, 11.251], [0.524, 9.231, 5.234], [6.528, 7.884, 11.442], [1.189, 10.378, 15.458], [9.426, 6.501, 12.563], [8.339, 3.732, 8.18], [2.753, 8.0, 13.843], [3.242, 3.494, 8.367], [4.696, 9.592, 6.924], [5.389, 7.23, 6.154], [7.774, 2.646, 5.805], [4.857, 0.524, 6.222], [4.173, 8.086, 6.831], [8.72, 5.39, 10.247], [3.883, 7.493, 8.325], [3.593, 0.827, 5.239], [8.076, 3.995, 9.773], [1.815, 9.211, 14.475], [9.153, 6.755, 10.971], [1.544, 5.079, 7.192], [6.196, 0.616, 5.324], [0.722, 1.89, 10.475], [6.421, 1.342, 13.339], [10.257, 7.389, 9.944], [0.556, 6.672, 5.466], [9.221, 0.397, 9.607], [3.881, 7.8, 15.014], [10.387, 0.167, 5.592], [2.803, 8.039, 5.971], [2.924, 4.26, 6.962], [9.674, 1.496, 10.744], [10.269, 0.291, 7.202], [5.704, 2.589, 20.489], [9.135, 0.915, 20.962], [6.741, 4.373, 21.953], [2.954, 2.813, 17.243], [2.466, 6.119, 22.929], [5.709, 6.131, 20.506], [1.184, 1.374, 14.702], [2.283, 6.28, 19.079], [6.484, 3.196, 13.977], [4.006, 0.969, 16.927], [2.114, 0.124, 16.785], [9.092, 7.809, 21.016], [10.151, 0.871, 22.707], [8.308, 2.749, 19.33], [1.228, 0.904, 19.694], [6.739, 0.872, 21.96], [8.937, 2.62, 23.054], [3.796, 7.871, 22.891], [7.629, 6.125, 21.334], [5.008, 9.735, 16.894], [2.128, 8.13, 17.45], [2.466, 9.616, 22.933], [4.739, 7.878, 21.058], [7.63, 2.622, 21.335], [2.228, 2.632, 19.162], [8.935, 6.115, 23.05], [8.313, 6.119, 19.232], [10.783, 6.197, 18.291], [8.771, 7.824, 17.296], [1.256, 7.885, 19.914], [10.153, 4.371, 22.694], [2.245, 3.713, 14.202], [7.458, 2.774, 17.394], [3.792, 0.869, 22.88], [0.714, 2.613, 21.991], [8.958, 4.362, 17.177], [7.629, 9.623, 21.338], [9.182, 4.431, 20.957], [3.215, 6.141, 21.016], [8.935, 9.617, 23.06], [0.714, 6.118, 21.994], [0.713, 9.617, 22.002], [6.739, 7.873, 21.961], [1.426, 4.366, 23.767], [4.751, 4.369, 21.04], [4.695, 0.854, 21.018], [7.738, 6.06, 17.197], [9.898, 4.411, 19.034], [4.506, 4.199, 17.21], [8.458, 1.004, 17.393], [10.151, 7.871, 22.703], [9.773, 7.899, 19.129], [3.794, 4.373, 22.879], [6.066, 7.132, 16.737], [3.688, 0.802, 18.982], [3.186, 9.64, 21.028], [5.57, 2.199, 17.174], [6.417, 4.588, 17.797], [4.143, 7.874, 17.054], [5.692, 9.63, 20.476], [1.426, 0.871, 23.776], [9.722, 0.87, 18.996], [5.315, 4.311, 15.26], [3.888, 4.234, 19.187], [10.723, 2.645, 18.196], [2.465, 2.618, 22.927], [1.425, 7.865, 23.774], [8.268, 9.577, 19.396], [2.098, 9.596, 19.101], [1.358, 4.432, 19.65], [3.894, 7.912, 19.126], [3.209, 2.562, 21.048], [1.356, 4.769, 11.923], [4.648, 10.507, 12.983], [2.539, 3.34, 10.872], [3.355, 8.604, 12.514], [1.919, 0.03, 10.854], [8.158, 10.397, 13.605], [3.417, 5.896, 17.27], [2.775, 1.588, 12.519], [5.764, 6.482, 14.402], [10.438, 4.815, 14.248], [10.74, 7.6, 16.003], [10.197, 9.894, 15.689], [7.86, 2.754, 15.401], [10.195, 2.923, 15.798], [7.935, 4.353, 13.185], [7.301, 9.558, 17.352]]}, "run_times": ["melt and quench of 2 cells with the learned potential PET-MAD, 64 runs (160 atoms): 2,418 to 5,605 s each on 4 vCPUs (AMD EPYC, Intel Xeon).", "r²SCAN relaxation, 128 runs (160 atoms): 101 to 1,026 s each on 16 vCPUs (AMD EPYC, Intel Xeon).", "HSE06 single point, 4 runs (160 atoms): 413 to 654 s each on 16 vCPUs (AMD EPYC)."]}